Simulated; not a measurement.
{"material": "amorphous SiO₂/largely crystalline HfO₂ with an oxide layer of 50% B and 50% Ba, at 10.9×10¹⁴ cations/cm²", "family": "thinner and thicker dipole layers between amorphous silica and largely crystalline hafnia", "design": {"dopant": "B", "codopant": "Ba", "share": 50, "cations": 12}, "added_cations_1e14_per_cm2": {"B": 5.44, "Ba": 5.44}, "method": "Learned potentials made this structure. NEP89 quenched the two films, and PET-MAD relaxed them, and then, with every mass set to 25 u, melted the middle of the stack at 5000 K, held it at 3200 K for 4.5 ps, cooled it to 1400 K in 9 ps and then to 100 K, and relaxed it. r²SCAN at 500 eV (PAW, Γ point, dipole correction) then relaxed it for up to 12 steps, towards 0.12 eV/Å. Atoms tagged 0 stayed where the potentials put them, and those tagged 2 moved as one body. The undoped stacks' and crystalline oxides' values were calculated beforehand in the DFT code, with the same PAW files. A threshold shift is the vacuum step of a blank, which is the same stack with a layer of HfO₂, less this stack's. The blank's layer has as many cations as this one. What HSE06 adds to the blank is taken from a blank with eight. No cell was tested for whether bonds still join the silica to the hafnia.", "check_against_measurements": "At this dose the method failed its check. With La, Al and Y, mean shifts from the blank were 0.37 V off, where predicting no shift gives 0.29, though the three came out in the measured order. From the stack with no layer, which wasn't the check's zero, they were 0.20 V off. The measured values were interpolated or scaled from other doses, and the other elements and quantities are unchecked at this one. No measured shift was compared for B. No measured shift was compared for Ba.", "limits": "There is no silicon channel, gate metal or fixed charge, and the layer was put at the interface by hand. The potentials have no explicit long-range electrostatics. PET-MAD's energies favour large dipoles more than r²SCAN's do, so it probably exaggerates differences between layers. The slab's free faces can set its gap. The melt's height is fixed by an assumed volume for each oxide, which the added thickness mostly repeats.", "note": "This is one small glass. Its step scatters from glass to glass by 0.6 to 1.2 V, depending on the layer, so only the mean of many is a prediction. A state's shares are as the DFT code divides it among the atoms, and another division would give other shares.", "zero_of_the_shifts": "The blank only adds HfO₂ to HfO₂, which should shift nothing, yet its vacuum step lies 0.41 ± 0.05 V from that of the stack with no layer, for an unknown cause. So the zero of these shifts is unsure by about that much, and those from the blank were mostly more negative than the measured ones.", "threshold_shift_of_all_cells_V": {"mean": -1.171, "standard_error": 0.091, "cells": 126, "mean_from_the_stack_with_no_layer": -0.758}, "r2SCAN": {"vacuum_step_hafnia_less_silica_eV": 0.474, "slab_gap_eV": 3.384, "highest_filled_state_shares": {"O": 0.94, "Si": 0.0, "Hf": 0.06, "Ba": 0.0, "B": 0.01}, "lowest_empty_state_shares": {"O": 0.71, "Si": 0.24, "Hf": 0.0, "Ba": 0.05, "B": 0.01}, "threshold_shift_V": -2.419, "largest_force_left_eV_per_angstrom": 0.119, "dopants": {"B": {"effective_coordination_number": 2.91, "oxygen_bond_angstrom": 1.369, "share_of_its_oxygens_on_Si": 0.06, "share_of_its_oxygens_on_Hf": 0.71}, "Ba": {"effective_coordination_number": 5.01, "oxygen_bond_angstrom": 2.669, "share_of_its_oxygens_on_Si": 0.36, "share_of_its_oxygens_on_Hf": 0.5}}, "Si_O_Si_bridges": 47, "oxygens_on_one_Si": 3, "O_O_bonds": 0}, "structure_from_the_learned_potentials": {"cell_angstrom": [10.5, 10.5, 30.0], "elements": "O O O O O Si Si O O O O O O O Si O O Si O O O Si Si Si Si O O Si O O O Si O Si O O O O O O O Si O O O Si O Si O O Si Si O O Si O Si O O Si Si O O O Si O Si O O Si O Si Hf Hf Hf Hf Hf O O O O Hf O O Hf O Hf Hf Hf O O O O Hf O Hf O O O O O O O O O O O O O O O Hf Hf O Hf O Hf O O O Hf O Hf O O O O Hf O Hf O Hf Hf Hf O O O O O O O O O Hf O O Ba O B O B O O O O Ba O O Ba Ba O Ba Ba O B B B O B O O", "tags": "111011110011111000011110100010110000011011011000010000010010110001100001212121212122212122111222111222212211211212212212111122111111212212212211111111111111111111111111111", "positions_angstrom": [[2.147, 1.89, 11.5], [2.348, 7.958, 10.443], [2.274, 4.404, 9.794], [6.349, 4.383, 5.597], [6.951, 9.098, 8.968], [3.208, 8.241, 11.837], [2.291, 3.491, 11.153], [4.72, 7.612, 11.514], [3.03, 7.819, 5.949], [0.044, 4.913, 8.327], [10.359, 0.299, 9.798], [9.633, 6.331, 14.232], [8.122, 0.006, 11.029], [6.477, 5.696, 11.858], [3.347, 0.833, 10.972], [4.617, 9.996, 6.117], [5.6, 1.878, 5.603], [1.66, 4.864, 8.384], [2.139, 3.711, 7.351], [2.433, 7.582, 13.05], [7.296, 8.069, 11.386], [7.288, 4.603, 12.73], [2.474, 9.035, 9.216], [7.954, 4.515, 5.861], [6.115, 6.987, 10.988], [3.749, 8.804, 8.298], [10.024, 2.492, 7.283], [2.183, 3.877, 5.73], [5.984, 2.992, 10.119], [4.959, 3.397, 7.676], [10.382, 9.813, 12.336], [9.793, 3.336, 11.32], [3.728, 3.622, 5.3], [8.817, 10.15, 5.997], [9.662, 0.844, 5.265], [1.021, 2.878, 5.135], [1.15, 9.013, 8.296], [6.225, 3.352, 12.734], [6.299, 6.69, 9.38], [2.187, 6.271, 7.788], [8.717, 4.328, 12.01], [5.16, 2.913, 11.55], [5.723, 0.973, 8.076], [9.339, 8.485, 9.743], [2.555, 10.475, 9.828], [6.803, 7.678, 8.148], [1.872, 5.429, 5.322], [10.202, 9.527, 8.78], [5.679, 7.827, 6.979], [4.719, 1.378, 11.902], [5.149, 3.364, 6.048], [10.038, 2.383, 5.655], [9.385, 9.998, 7.498], [8.171, 4.303, 7.476], [5.798, 0.552, 6.494], [3.821, 1.928, 9.68], [9.48, 3.697, 8.224], [8.848, 3.365, 5.115], [9.744, 1.852, 11.954], [4.233, 8.568, 6.784], [7.882, 9.109, 10.284], [9.355, 3.208, 9.761], [7.244, 10.468, 6.114], [8.555, 5.945, 5.344], [9.135, 7.288, 6.064], [3.797, 3.859, 11.748], [5.146, 2.301, 8.855], [8.223, 7.359, 7.423], [0.26, 7.228, 6.241], [1.817, 6.752, 6.277], [8.934, 8.699, 5.262], [9.741, 0.338, 11.32], [0.983, 1.338, 24.449], [5.484, 4.695, 20.837], [3.578, 3.088, 23.364], [9.749, 10.25, 17.579], [8.826, 6.588, 23.341], [3.778, 3.151, 21.234], [2.461, 4.837, 23.068], [6.608, 4.437, 19.089], [7.706, 4.839, 23.056], [2.954, 6.523, 19.475], [4.948, 3.092, 24.838], [7.39, 10.082, 24.874], [6.242, 1.336, 24.46], [0.995, 2.85, 20.392], [3.578, 6.59, 23.361], [9.357, 3.237, 17.287], [8.824, 10.088, 23.34], [2.135, 3.086, 24.885], [8.946, 1.602, 18.783], [7.41, 8.518, 20.075], [3.868, 6.737, 21.239], [6.243, 4.838, 24.458], [10.193, 3.088, 24.816], [0.987, 4.835, 24.451], [9.865, 8.586, 18.777], [6.024, 2.039, 18.756], [7.749, 9.763, 17.439], [4.988, 1.344, 22.879], [4.988, 8.338, 22.877], [7.392, 6.588, 24.872], [2.133, 6.588, 24.878], [2.501, 2.96, 15.092], [7.707, 8.337, 23.053], [10.235, 1.341, 22.859], [6.318, 2.957, 21.231], [9.12, 3.057, 21.256], [10.236, 8.342, 22.861], [3.092, 10.094, 15.316], [3.27, 6.912, 17.44], [6.244, 8.335, 24.456], [10.433, 8.426, 20.653], [7.391, 3.089, 24.874], [0.987, 8.339, 24.448], [1.793, 8.13, 19.907], [3.576, 10.091, 23.36], [4.947, 10.091, 24.832], [0.883, 10.238, 21.048], [2.132, 10.088, 24.882], [2.379, 10.199, 19.61], [9.578, 6.564, 21.017], [5.127, 1.486, 20.755], [3.87, 9.973, 21.13], [10.194, 6.589, 24.815], [4.947, 6.59, 24.837], [1.537, 5.199, 19.753], [5.464, 8.215, 20.848], [0.118, 9.546, 16.009], [7.083, 1.062, 17.11], [9.477, 4.504, 18.838], [10.253, 4.623, 20.648], [8.824, 3.089, 23.341], [2.705, 3.315, 19.43], [2.46, 1.34, 23.066], [10.235, 4.836, 22.863], [8.908, 1.415, 16.258], [2.462, 8.342, 23.068], [4.986, 4.843, 22.878], [3.48, 1.42, 19.415], [10.191, 10.094, 24.814], [7.706, 1.337, 23.063], [8.844, 10.105, 21.078], [10.123, 1.379, 20.485], [6.418, 10.362, 20.873], [3.432, 9.872, 12.0], [7.965, 6.672, 18.476], [7.589, 5.002, 14.261], [6.607, 3.277, 18.447], [0.767, 3.991, 11.682], [3.453, 9.626, 16.506], [5.845, 1.165, 15.632], [0.688, 2.931, 16.624], [7.199, 3.244, 17.174], [9.12, 4.934, 16.101], [5.292, 9.964, 14.002], [0.74, 0.627, 18.765], [4.73, 7.951, 18.921], [10.496, 7.179, 12.021], [4.914, 3.524, 15.534], [2.803, 9.668, 17.698], [0.888, 0.918, 14.425], [1.241, 7.442, 15.665], [6.403, 6.461, 20.933], [2.025, 3.119, 16.349], [7.591, 9.727, 20.598], [4.209, 7.898, 17.63], [4.094, 4.826, 19.327], [8.853, 5.447, 14.872], [4.604, 8.728, 16.581], [2.873, 3.438, 17.393]]}, "structure_after_r2SCAN": {"cell_angstrom": [10.5, 10.5, 30.0], "elements": "O O O O O Si Si O O O O O O O Si O O Si O O O Si Si Si Si O O Si O O O Si O Si O O O O O O O Si O O O Si O Si O O Si Si O O Si O Si O O Si Si O O O Si O Si O O Si O Si Hf Hf Hf Hf Hf O O O O Hf O O Hf O Hf Hf Hf O O O O Hf O Hf O O O O O O O O O O O O O O O Hf Hf O Hf O Hf O O O Hf O Hf O O O O Hf O Hf O Hf Hf Hf O O O O O O O O O Hf O O Ba O B O B O O O O Ba O O Ba Ba O Ba Ba O B B B O B O O", "tags": "111011110011111000011110100010110000011011011000010000010010110001100001212121212122212122111222111222212211211212212212111122111111212212212211111111111111111111111111111", "positions_angstrom": [[2.172, 1.904, 11.475], [2.372, 7.961, 10.42], [2.28, 4.417, 9.788], [6.349, 4.383, 5.597], [6.947, 9.1, 8.959], [3.245, 8.251, 11.808], [2.311, 3.507, 11.155], [4.732, 7.591, 11.463], [3.03, 7.819, 5.949], [0.044, 4.913, 8.327], [10.332, 0.32, 9.761], [9.606, 6.45, 14.073], [8.124, 0.004, 11.02], [6.498, 5.688, 11.825], [3.363, 0.838, 10.942], [4.617, 9.996, 6.117], [5.6, 1.878, 5.603], [1.66, 4.864, 8.384], [2.139, 3.711, 7.351], [2.467, 7.585, 13.008], [7.29, 8.072, 11.364], [7.32, 4.613, 12.702], [2.472, 9.051, 9.214], [7.954, 4.515, 5.861], [6.127, 6.975, 10.964], [3.749, 8.804, 8.298], [10.024, 2.492, 7.283], [2.183, 3.877, 5.73], [5.98, 2.992, 10.102], [4.959, 3.397, 7.676], [10.422, 9.797, 12.258], [9.814, 3.332, 11.311], [3.728, 3.622, 5.3], [8.817, 10.15, 5.997], [9.662, 0.844, 5.265], [1.021, 2.878, 5.135], [1.15, 9.013, 8.296], [6.267, 3.358, 12.708], [6.319, 6.673, 9.357], [2.187, 6.271, 7.788], [8.739, 4.329, 11.98], [5.179, 2.934, 11.55], [5.723, 0.973, 8.076], [9.334, 8.482, 9.723], [2.516, 10.494, 9.82], [6.803, 7.678, 8.148], [1.872, 5.429, 5.322], [10.202, 9.527, 8.78], [5.679, 7.827, 6.979], [4.735, 1.398, 11.852], [5.149, 3.364, 6.048], [10.038, 2.383, 5.655], [9.385, 9.998, 7.498], [8.171, 4.303, 7.476], [5.798, 0.552, 6.494], [3.81, 1.899, 9.621], [9.48, 3.697, 8.224], [8.848, 3.365, 5.115], [9.757, 1.849, 11.932], [4.233, 8.568, 6.784], [7.887, 9.108, 10.273], [9.363, 3.204, 9.752], [7.244, 10.468, 6.114], [8.555, 5.945, 5.344], [9.135, 7.288, 6.064], [3.825, 3.882, 11.701], [5.145, 2.3, 8.852], [8.223, 7.359, 7.423], [0.26, 7.228, 6.241], [1.817, 6.752, 6.277], [8.934, 8.699, 5.262], [9.749, 0.342, 11.297], [1.314, 1.326, 24.146], [5.803, 4.697, 20.546], [3.908, 3.077, 23.061], [10.077, 10.206, 17.317], [9.157, 6.576, 23.037], [4.11, 3.153, 20.929], [2.792, 4.825, 22.765], [6.955, 4.425, 18.815], [8.037, 4.827, 22.753], [3.302, 6.502, 19.171], [5.279, 3.081, 24.534], [7.721, 10.071, 24.571], [6.573, 1.325, 24.157], [1.331, 2.833, 20.128], [3.909, 6.578, 23.058], [9.679, 3.207, 17.018], [9.155, 10.076, 23.036], [2.466, 3.074, 24.582], [9.24, 1.563, 18.499], [7.731, 8.528, 19.755], [4.215, 6.711, 20.923], [6.574, 4.826, 24.154], [10.523, 3.076, 24.512], [1.318, 4.824, 24.147], [10.214, 8.541, 18.478], [6.35, 2.034, 18.49], [8.074, 9.721, 17.137], [5.318, 1.333, 22.575], [5.319, 8.327, 22.574], [7.722, 6.577, 24.568], [2.464, 6.577, 24.574], [2.838, 3.053, 14.769], [8.038, 8.326, 22.75], [10.566, 1.33, 22.556], [6.634, 2.958, 20.944], [9.454, 3.047, 20.946], [10.566, 8.33, 22.558], [3.415, 10.147, 15.048], [3.627, 6.878, 17.123], [6.575, 8.324, 24.152], [10.784, 8.403, 20.364], [7.722, 3.078, 24.57], [1.318, 8.328, 24.145], [2.128, 8.101, 19.601], [3.907, 10.08, 23.057], [5.278, 10.08, 24.529], [1.225, 10.227, 20.744], [2.463, 10.077, 24.578], [2.712, 10.188, 19.318], [9.922, 6.549, 20.7], [5.467, 1.478, 20.466], [4.206, 9.948, 20.814], [10.524, 6.578, 24.512], [5.278, 6.578, 24.534], [1.888, 5.184, 19.477], [5.799, 8.213, 20.549], [0.433, 9.506, 15.746], [7.427, 1.028, 16.875], [9.857, 4.476, 18.542], [10.604, 4.605, 20.368], [9.155, 3.077, 23.038], [3.025, 3.294, 19.158], [2.79, 1.329, 22.762], [10.566, 4.825, 22.56], [9.249, 1.381, 15.988], [2.793, 8.33, 22.764], [5.316, 4.831, 22.574], [3.805, 1.406, 19.116], [10.522, 10.082, 24.511], [8.037, 1.326, 22.759], [9.185, 10.083, 20.771], [10.449, 1.366, 20.207], [6.763, 10.372, 20.594], [3.505, 9.873, 11.922], [8.287, 6.646, 18.222], [7.635, 5.038, 14.217], [6.963, 3.256, 18.197], [0.782, 3.993, 11.669], [3.756, 9.613, 16.214], [6.16, 1.177, 15.431], [0.968, 2.947, 16.219], [7.558, 3.21, 16.927], [9.371, 4.935, 15.876], [5.609, 10.0, 13.804], [1.06, 0.632, 18.465], [5.071, 7.948, 18.605], [10.548, 7.201, 11.956], [5.209, 3.556, 15.529], [3.097, 9.614, 17.401], [1.191, 0.915, 14.254], [1.459, 7.357, 15.567], [6.743, 6.46, 20.626], [2.311, 3.158, 16.008], [7.923, 9.722, 20.304], [4.546, 7.884, 17.321], [4.433, 4.801, 18.995], [8.945, 5.496, 14.731], [4.914, 8.72, 16.265], [3.099, 3.432, 17.112]]}, "run_times": ["melt and quench of 2 cells with the learned potential PET-MAD, 64 runs (171 atoms): 2,115 to 7,243 s each on 4 vCPUs (AMD EPYC, Intel Xeon).", "r²SCAN relaxation, 126 runs (171 atoms): 145 to 894 s each on 16 vCPUs (AMD EPYC, Intel Xeon).", "HSE06 single point, 4 runs (171 atoms): 556 to 896 s each on 16 vCPUs (AMD EPYC, Intel Xeon)."]}